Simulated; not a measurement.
{"material": "amorphous Hf₆₁Zr₃₂Y₇ oxide", "family": "amorphous high-κ oxides", "design": {"base": "Hf", "second": "Zr", "second_percent": 32, "third": "Y", "third_percent": 7, "fourth": null, "fourth_percent": 0, "nitrogen": 0}, "nominal_atomic_percent": {"Hf": 20.57, "O": 66.27, "Y": 2.36, "Zr": 10.79}, "method": "One cell of this glass, which learned potentials quenched from the melt and DFT then relaxed. One cell's values scatter about the glass's. Springs kept the hot anions from pairing. So fast a quench leaves more disorder than a real glass has, and the composition may really crystallise or unmix. VASP then calculated the cells in r²SCAN+rVV10 at one k-point, without spin. A cell counts as relaxed if no force is over 0.15 eV/Å. A learned potential proposes how the ions follow a strain or a field, and directions in which it slides are pinned. That can leave one cell's modulus a fifth too high. The moduli are Voigt's averages, an upper bound. Neighbours are counted within 1.32 times the cation's usual distance to its three nearest anions, and their means are over the cations. The mean bond length averages each kind of bond's median. The formation energy is from the elements' crystals and molecules, whose runs had their own cutoff and k-meshes, with no correction. The electrons' responses are plain r²SCAN's. The spectrum is of independent electrons on a finer mesh, with the empty bands raised by HSE06's shift. Tauc's line is fitted where α is 30,000 to 200,000 per cm, and no gap is given where it ends well below the cells' lowest transitions. The index is at 633 nm, from ε∞ in a finite field, with that spectrum's dispersion.", "check_against_measurements": {"summary": "Against measurements on dense films and bulk glasses of oxides and oxynitrides, this method's mean error, and its root-mean-square error in a change, were: density 1% low and 5% (45 cases); Young's modulus 18% low and 21% (29 cases); index 1% high and 3% (34 cases); dielectric constant κ 3% low and 37% (76 cases); Tauc gap 13% low and 23% (31 cases, and 1 with no value). Over amorphous materials of all sorts, they were 1% high and 2% for 50 bond lengths, and 1% high and 13% for 53 coordination numbers. No formation energy or thermal conductivity was compared.", "properties": {"density": {"bar": "met", "least_change_taken_as_resolved": "12%"}, "Young's modulus": {"bar": "missed, with an error in a change of 21% (23% among films), against a bar of 11% and 64% for predicting no change", "least_change_taken_as_resolved": "26%"}, "refractive index": {"bar": "missed, with an error in a change of 4.1% among films, against a bar of 3.5% and 19% for predicting no change", "least_change_taken_as_resolved": "7%"}, "dielectric constant κ": {"bar": "missed, with an error in a change of 37% (45% among films), against a bar of 15% and 90% for predicting no change", "least_change_taken_as_resolved": "57%"}, "Tauc gap": {"bar": "missed, with an error in a change of 23%, against a bar of 9% and 39% for predicting no change", "least_change_taken_as_resolved": "26%"}, "mean bond length": {"bar": "missed, with an error in a change of 2.7% among films, against a bar of 2% and 22% for predicting no change", "least_change_taken_as_resolved": "4%"}, "mean coordination number": {"bar": "missed, with an error in a change of 13% (15% among films), against a bar of 10% and 69% for predicting no change", "least_change_taken_as_resolved": "17%"}}}, "known_limit": "In the comparison with measurements, five of nine films with much La or Zr had a calculated κ of 1.6 to 1.8 times the measured one, though two of LaLuO₃ had a third too little. So a rise in κ that comes from adding either may not be real.", "atoms_in_the_cell": {"Hf": 21, "O": 67, "Y": 2, "Zr": 11}, "density_g_per_cm3": 8.063, "youngs_modulus_gpa": 154.429, "mean_coordination": 6.618, "mean_bond_length_angstrom": 2.133, "formation_energy_ev_per_atom": -3.715, "static_dielectric_constant": 19.531, "refractive_index": 2.138, "tauc_gap_ev": 5.219, "bulk_modulus_gpa": 145.395, "shear_modulus_gpa": 58.364, "electronic_dielectric_constant": 4.426, "hse06_gap_between_levels_at_gamma_ev": 4.876, "failures": [], "structure_from_the_learned_potential": {"cubic_cell_side_angstrom": 10.764, "positions_angstrom": {"Hf": [[8.441, 4.833, 5.312], [2.936, 8.291, 5.661], [4.028, 0.501, 7.277], [0.768, 6.3, 3.302], [4.295, 3.829, 10.656], [1.177, 8.695, 8.751], [4.184, 8.855, 10.698], [5.345, 5.809, 5.439], [6.816, 3.133, 8.358], [1.747, 6.0, 0.246], [10.333, 8.774, 5.886], [0.445, 3.348, 4.577], [8.847, 0.934, 5.594], [0.235, 1.665, 1.774], [5.885, 0.845, 10.558], [7.377, 7.999, 0.313], [5.943, 2.48, 5.361], [8.895, 10.556, 8.655], [8.362, 8.249, 3.533], [2.443, 0.885, 10.048], [5.401, 0.1, 3.34]], "O": [[4.748, 5.645, 3.449], [7.465, 2.104, 6.684], [10.003, 8.29, 7.882], [1.065, 2.009, 0.077], [3.113, 7.9, 9.117], [5.387, 0.453, 5.596], [4.369, 3.932, 5.265], [2.786, 4.42, 1.287], [2.201, 9.73, 10.728], [8.924, 8.907, 1.585], [5.27, 4.122, 1.599], [1.341, 9.586, 5.132], [7.422, 1.056, 9.24], [3.646, 9.834, 4.139], [1.036, 7.625, 1.827], [7.321, 6.332, 4.244], [9.172, 1.176, 1.192], [8.356, 7.943, 5.897], [6.185, 9.645, 0.2], [6.667, 4.484, 6.413], [0.29, 1.307, 5.117], [6.112, 7.37, 1.947], [10.281, 10.608, 6.964], [1.927, 4.683, 3.99], [7.364, 1.269, 4.158], [10.228, 1.951, 8.313], [8.479, 3.931, 9.184], [5.023, 2.332, 7.329], [4.215, 9.287, 6.93], [3.725, 6.133, 6.681], [6.661, 9.345, 3.816], [8.282, 6.499, 9.876], [7.113, 3.798, 3.886], [6.338, 1.063, 1.753], [7.973, 3.971, 1.291], [4.369, 9.644, 1.87], [0.211, 5.277, 1.489], [6.228, 7.082, 7.286], [4.887, 7.719, 4.913], [10.259, 7.639, 4.119], [2.498, 7.264, 3.954], [3.423, 7.217, 1.028], [0.55, 7.499, 10.222], [5.581, 7.378, 10.07], [1.787, 2.275, 3.18], [4.556, 1.974, 3.603], [6.042, 2.84, 10.193], [9.453, 3.129, 5.778], [0.866, 10.61, 2.323], [9.219, 9.955, 4.486], [10.531, 10.016, 9.842], [2.75, 1.245, 5.888], [8.369, 6.455, 1.664], [3.892, 1.862, 0.285], [2.654, 2.109, 8.418], [9.864, 2.704, 3.124], [4.404, 10.726, 9.364], [7.877, 10.411, 6.886], [5.216, 4.59, 8.737], [0.199, 4.865, 9.69], [1.393, 7.848, 6.875], [9.222, 5.535, 7.092], [3.024, 5.187, 9.543], [2.013, 10.548, 8.13], [10.146, 5.096, 4.268], [1.117, 3.525, 6.673], [7.89, 8.899, 9.206]], "Y": [[6.307, 9.122, 6.048], [3.295, 3.881, 7.248]], "Zr": [[3.617, 3.815, 3.092], [10.205, 3.958, 8.093], [4.238, 7.798, 2.856], [4.576, 6.557, 8.565], [9.267, 5.13, 0.247], [2.061, 0.361, 4.1], [0.161, 9.129, 0.948], [8.284, 7.235, 7.919], [7.956, 2.223, 2.349], [0.98, 1.306, 7.117], [6.723, 5.37, 2.422]]}}, "structure_relaxed_by_dft": {"cubic_cell_side_angstrom": 10.732, "positions_angstrom": {"Hf": [[8.425, 4.838, 5.312], [2.933, 8.245, 5.659], [4.021, 0.49, 7.258], [0.775, 6.284, 3.29], [4.283, 3.808, 10.622], [1.162, 8.652, 8.73], [4.17, 8.831, 10.662], [5.337, 5.794, 5.425], [6.79, 3.114, 8.33], [1.754, 5.981, 0.233], [10.304, 8.744, 5.867], [0.447, 3.35, 4.577], [8.828, 0.932, 5.547], [0.228, 1.694, 1.773], [5.851, 0.847, 10.523], [7.36, 7.99, 0.313], [5.93, 2.47, 5.345], [8.877, 10.546, 8.613], [8.341, 8.202, 3.509], [2.417, 0.874, 10.013], [5.406, 0.1, 3.329]], "O": [[4.739, 5.637, 3.439], [7.454, 2.087, 6.649], [9.961, 8.291, 7.862], [1.076, 2.036, 0.08], [3.071, 7.845, 9.101], [5.373, 0.438, 5.591], [4.362, 3.92, 5.248], [2.781, 4.422, 1.278], [2.182, 9.685, 10.695], [8.892, 8.901, 1.57], [5.256, 4.09, 1.609], [1.351, 9.561, 5.131], [7.373, 1.057, 9.188], [3.657, 9.801, 4.129], [1.05, 7.607, 1.818], [7.286, 6.31, 4.24], [9.144, 1.205, 1.154], [8.334, 7.913, 5.872], [6.167, 9.623, 0.2], [6.651, 4.448, 6.399], [0.29, 1.304, 5.095], [6.092, 7.337, 1.905], [10.243, 10.578, 6.92], [1.926, 4.682, 3.998], [7.313, 1.242, 4.135], [10.192, 1.919, 8.299], [8.454, 3.92, 9.154], [5.01, 2.324, 7.317], [4.204, 9.233, 6.936], [3.701, 6.128, 6.648], [6.625, 9.281, 3.784], [8.239, 6.483, 9.859], [7.098, 3.774, 3.884], [6.311, 1.066, 1.744], [7.956, 3.979, 1.287], [4.343, 9.628, 1.851], [0.228, 5.249, 1.495], [6.21, 7.037, 7.24], [4.873, 7.696, 4.9], [10.23, 7.615, 4.106], [2.494, 7.251, 3.942], [3.422, 7.193, 1.023], [0.504, 7.467, 10.202], [5.57, 7.372, 10.013], [1.778, 2.288, 3.176], [4.525, 1.957, 3.598], [6.035, 2.845, 10.182], [9.428, 3.142, 5.791], [0.861, 10.605, 2.314], [9.186, 9.923, 4.458], [10.512, 9.999, 9.804], [2.751, 1.241, 5.871], [8.373, 6.456, 1.702], [3.879, 1.845, 0.284], [2.655, 2.084, 8.388], [9.804, 2.666, 3.16], [4.371, 10.682, 9.342], [7.861, 10.38, 6.853], [5.2, 4.569, 8.704], [0.213, 4.855, 9.657], [1.363, 7.797, 6.849], [9.205, 5.537, 7.081], [3.015, 5.16, 9.497], [2.001, 10.497, 8.103], [10.11, 5.081, 4.242], [1.116, 3.504, 6.654], [7.863, 8.888, 9.181]], "Y": [[6.292, 9.086, 6.026], [3.277, 3.874, 7.233]], "Zr": [[3.605, 3.798, 3.095], [10.172, 3.938, 8.068], [4.235, 7.787, 2.851], [4.549, 6.536, 8.537], [9.256, 5.134, 0.252], [2.068, 0.354, 4.079], [0.167, 9.116, 0.947], [8.247, 7.227, 7.909], [7.917, 2.229, 2.334], [0.979, 1.289, 7.088], [6.699, 5.354, 2.417]]}}, "run_times": ["melt and quench on the learned potential PET-MAD-S 1.6 (with VASP's single points, to correct its pressure), 6 runs (98 to 101 atoms): 6,397 to 8,954 s each on 4 vCPUs (AMD EPYC).", "r²SCAN+rVV10 relaxation in VASP, 6 runs (98 to 101 atoms): 399 to 617 s each on 16 vCPUs (AMD EPYC, Intel Xeon).", "r²SCAN response to a field in VASP, 4 runs (98 to 101 atoms): 1,091 to 4,182 s each on 16 vCPUs (AMD EPYC, Intel Xeon).", "r²SCAN+rVV10 force constants in VASP, 4 runs (98 to 101 atoms): 590 to 903 s each on 16 vCPUs (AMD EPYC, Intel Xeon).", "r²SCAN+rVV10 elastic constants in VASP, with no result: 2,043 s on 16 vCPUs (Intel Xeon).", "HSE06 levels in VASP, 4 runs (98 to 101 atoms): 260 to 402 s each on 16 vCPUs (AMD EPYC).", "r²SCAN optical spectrum in VASP, 4 runs (98 to 101 atoms): 537 to 1,950 s each on 16 vCPUs (AMD EPYC, Intel Xeon).", "r²SCAN+rVV10 elastic constants in VASP, 5 runs (98 to 101 atoms): 736 to 2,850 s each on 16 vCPUs (AMD EPYC, Intel Xeon)."]}